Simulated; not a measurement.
{"formula": "La3Pt8In", "space_group": "R3m", "property": "Bader charges", "method": {"name": "r²SCAN, with Bader's analysis of the density", "program": "our DFT code", "known_error": "In our tests on over 100 crystals, our DFT code's and VASP's mean charges of an element differed by 0.01 e in the median, and by about 0.3 e at most, in perchlorates, where our DFT code's match a calculation with all the electrons."}, "notes": ["Sites are numbered by element in the order of the structure's list, and are given only where an element's atoms differ by 0.05 e or more.", "A Bader charge is not an oxidation state: in a salt it's usually smaller, and in an alloy it also counts how the atoms share the space.", "Our own script averages the atoms' charges, and gives any maximum of the density on a bond between two like atoms of a non-metal or metalloid to those atoms.", "Electrons between the atoms, as in an electride, count as an atom's unless the density has a maximum there.", "The values leave out spin–orbit coupling."], "values": {"mean_charges_e": {"La": 1.59, "Pt": -0.66, "In": 0.56}, "charges_of_unlike_sites_e": {"Pt1": -0.61, "Pt2": -0.69, "Pt3": -0.69, "Pt4": -0.65}, "mean_basin_volumes_Å3": {"La": 19.4, "Pt": 19.7, "In": 18.9}}, "structure": {"cell": {"a": 5.508, "c": 26.821}, "sites": [["La", "3a", 0, 0, 0], ["La", "3a", 0, 0, 0.1283], ["La", "3a", 0, 0, 0.5136], ["Pt", "3a", 0, 0, 0.3164], ["Pt", "3a", 0, 0, 0.8169], ["Pt", "9b", 0.1661, 0.8339, 0.4006], ["Pt", "9b", 0.1678, 0.8322, 0.9002], ["In", "3a", 0, 0, 0.6399]], "relaxed_in": "r²SCAN", "starting_structure": "a calculated one from the Alexandria database"}, "ground_state": {"method": "r²SCAN", "program": "our DFT code", "energy_above_hull_meV_per_atom": 14, "magnetic_order": "none"}, "run_times": {"this_property": ["Our DFT code, r²SCAN single point with Bader charges (12 atoms, 500 k-points): 69 s on 4 vCPUs (AMD EPYC)."]}}